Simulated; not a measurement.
{"formula": "C2H7AsO2", "space_group": "C2/c", "property": "electric field gradients and quadrupole couplings", "method": {"name": "r²SCAN+rVV10", "program": "dft", "known_error": "In our tests on 74 crystals, 83 quadrupole couplings of various elements lay typically 10% from the measured ones, and within 25% four times in five, though small ones can be far off."}, "notes": ["The gradients are for atoms at rest. Vzz is the tensor's principal value of largest size. A coupling is the size of eQVzz/h, for the isotope's tabulated quadrupole moment Q (Stone, IAEA, INDC(NDS)-0833, 2021). A site's number counts its element's sites in the structure's order.", "Our tests had no ²H. Where water or a CH₃, NH₃ or NH₄ group turns, a measured coupling is an average, and can be far smaller.", "The remaining notes are on the crystal's structure and ground state.", "In a crystal of molecules, the gap in r²SCAN+rVV10 was typically 35 to 45% narrower than by G₀W₀ in our tests."], "caution": "Some of these results are doubtful; see the notes after them.", "structure": {"cell": {"a": 15.417, "b": 6.334, "c": 11.311, "beta": 126.17}, "sites": [["C", "8f", 0.0869, 0.1571, 0.4534], ["C", "8f", 0.1137, 0.2931, 0.7441], ["H", "8f", 0.0012, 0.1931, 0.3881], ["H", "8f", 0.0278, 0.3244, 0.6767], ["H", "8f", 0.1014, -0.0071, 0.4894], ["H", "8f", 0.1202, 0.1892, 0.3926], ["H", "8f", 0.1322, 0.131, 0.7839], ["H", "8f", 0.1572, 0.3159, 0.1398], ["H", "8f", 0.1571, 0.4043, 0.8348], ["As", "8f", 0.1609, 0.3319, 0.6231], ["O", "8f", 0.1246, 0.4148, 0.0509], ["O", "8f", 0.2058, 0.1948, 0.28]], "relaxed_in": "r²SCAN+rVV10", "starting_structure": "a measured one from the Crystallography Open Database"}, "values": {"sites": {"C1": {"Vzz_1e21_V_per_m2": 1.56, "asymmetry": 0.22}, "C2": {"Vzz_1e21_V_per_m2": 1.77, "asymmetry": 0.15}, "H1": {"Vzz_1e21_V_per_m2": 2.77, "asymmetry": 0.01, "isotope": "2H", "quadrupole_coupling_size_MHz": 0.192, "highest_NQR_line_MHz": 0.144}, "H2": {"Vzz_1e21_V_per_m2": 2.75, "asymmetry": 0.01, "isotope": "2H", "quadrupole_coupling_size_MHz": 0.19, "highest_NQR_line_MHz": 0.143}, "H3": {"Vzz_1e21_V_per_m2": 2.8, "asymmetry": 0.01, "isotope": "2H", "quadrupole_coupling_size_MHz": 0.194, "highest_NQR_line_MHz": 0.146}, "H4": {"Vzz_1e21_V_per_m2": 2.62, "asymmetry": 0.02, "isotope": "2H", "quadrupole_coupling_size_MHz": 0.181, "highest_NQR_line_MHz": 0.137}, "H5": {"Vzz_1e21_V_per_m2": 2.74, "asymmetry": 0.01, "isotope": "2H", "quadrupole_coupling_size_MHz": 0.189, "highest_NQR_line_MHz": 0.142}, "H6": {"Vzz_1e21_V_per_m2": 1.93, "asymmetry": 0.17, "isotope": "2H", "quadrupole_coupling_size_MHz": 0.133, "highest_NQR_line_MHz": 0.106}, "H7": {"Vzz_1e21_V_per_m2": 2.83, "asymmetry": 0.01, "isotope": "2H", "quadrupole_coupling_size_MHz": 0.196, "highest_NQR_line_MHz": 0.147}, "As": {"Vzz_1e21_V_per_m2": 13.0, "asymmetry": 0.63, "Vzz_axis": "towards a neighbouring O", "isotope": "75As", "quadrupole_coupling_size_MHz": 97.5, "highest_NQR_line_MHz": 51.9}, "O1": {"Vzz_1e21_V_per_m2": 11.6, "asymmetry": 0.99, "isotope": "17O", "quadrupole_coupling_size_MHz": 7.16, "highest_NQR_line_MHz": 1.9}, "O2": {"Vzz_1e21_V_per_m2": 12.9, "asymmetry": 0.17, "isotope": "17O", "quadrupole_coupling_size_MHz": 7.96, "highest_NQR_line_MHz": 2.38}}}, "ground_state": {"method": "r²SCAN+rVV10", "program": "dft", "energy_above_hull_meV_per_atom": 133, "magnetic_order": "none"}, "notes_on_the_results": {"notes": ["By Löwdin's projections, As's p orbital along the axis of Vzz holds 0.63 electrons, and the two across it 0.77 each on average. These counts move charge from anions to cations, so they compare only between sites with like neighbours, and to about 0.03 electron. In our tests an imbalance of under 0.2 electron followed the gradient poorly.", "Where the asymmetry is near 1, Vzz's sign and axis say little."]}, "run_times": {"this_property": ["r²SCAN+rVV10 single point with electric field gradients (48 atoms, 100 k-points): 16 s on 16 vCPUs (AMD EPYC).", "r²SCAN+rVV10 single point (48 atoms, 100 k-points): 16 s on 16 vCPUs (AMD EPYC).", "Together these used 8.5 vCPU-minutes."]}}